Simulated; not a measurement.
{"formula": "LaPtAuAl5", "space_group": "Imm2", "property": "optical response and colour of a metal", "method": {"name": "r²SCAN", "program": "dft", "known_error": "In our tests on 21 metals, its reflectance near 633 nm missed the measured one by 4 percentage points in the median, but by 19 to 28 in copper, TiN and AuAl₂, and in an earlier test by 38 in VN."}, "notes": ["The spectrum is that of independent particles, without local fields or spin–orbit coupling. The free electrons' damping isn't calculated, but taken as 0.1 eV. The transitions between bands are smeared by 0.1 eV, and their lifetimes, which would smooth peaks and dips, are left out.", "A reflectance is a flat surface's at normal incidence, and the colour is that of its mirror reflection in daylight. They and ε are means over polarisations. The film is free-standing and has that mean ε, and the sunlight is AM1.5G. The sphere is far smaller than the wavelength, and a value for a range is a mean over photon energy.", "r²SCAN misplaces the f levels of La, so the transitions from or to them are unreliable.", "The lowest plasmon is taken as the first energy at which ε₁ rises through zero with an ε₂ under 2, or under 5 if that zero is sharp. The strongest peak of energy loss can lie far higher. Over 8 eV ε₁ often grazes zero, so the plasmon can be many eV wide, and another zero could have counted. Its energy hasn't been tested against measurement."], "structure": {"cell": {"a": 4.16, "b": 7.314, "c": 9.961}, "sites": [["La", "2a", 0, 0, 0], ["Pt", "2b", 0, 0.5, 0.2433], ["Au", "2b", 0, 0.5, 0.7557], ["Al", "2b", 0, 0.5, 0.0027], ["Al", "4d", 0, 0.1827, 0.6521], ["Al", "4d", 0, 0.1928, 0.3558]], "relaxed_in": "r²SCAN", "starting_structure": "a calculated one from the Open Quantum Materials Database"}, "values": {"unscreened_plasma_energy_of_free_electrons_eV": 4.6, "least_unscreened_plasma_energy_over_polarisations_eV": 4.18, "polarisation_of_plasmon_and_onset": "along a", "lowest_plasmon_eV": 14.64, "interband_onset_eV": null, "reflectance_percent": {"450 nm": 61, "550 nm": 59, "633 nm": 57, "650 nm": 56}, "permittivity_at_633_nm": {"ε1": 4.2, "ε2": 28}, "interband_ε2": {"0.5 eV": 38, "0.75 eV": 21, "1 eV": 25, "1.25 eV": 25, "1.5 eV": 27, "2 eV": 28, "3 eV": 16, "5 eV": 7.3}, "colour_CIELAB": {"L*": 81, "a*": 0, "b*": -2, "C*": 2}, "sunlight_absorbed_by_an_opaque_piece_percent": 41, "daylight_through_a_10_nm_film_percent": 16, "width_of_hyperbolic_range_eV": 0.0, "absorption_of_a_small_sphere_in_water_um2_per_um3": {"400 to 700 nm": 11, "700 to 1350 nm": 4.8}, "mean_interband_ε2_from_800_to_2500_nm": 25}, "ground_state": {"method": "r²SCAN", "program": "dft", "energy_above_hull_meV_per_atom": 50, "magnetic_order": "none"}, "notes_on_the_results": {"notes": ["The free electrons' plasma energy is 4.60 eV (4.9 along a, 4.2 along b and 4.7 along c). The plasmon is given for light polarised along a, where the crystal conducts best. That polarisation's ε₁ first rises through zero at 1.34 eV, but with an ε₂ of 23 that is too damped to count as a plasmon. The lowest zero that is sharp, or has little loss, is the plasmon at 14.64 eV.", "Up to 8 eV, the mean ε₂ of the transitions between bands has a local peak of 28 at 2.0 eV. For light polarised along a, the ε₂ of the transitions between bands is already over 1 at 0.3 eV, the lowest energy that is looked at, so no onset is given. A clear window, in which it stays under 1 just above the plasmon, is looked for only where the plasmon lies under 5 eV.", "At 633 nm, depending on the polarisation, it reflects 55% along a, 59% along b and 57% along c, a contrast of 4 points.", "The absorption of a small sphere of it in water has no strong, clear peak between 0.5 and 5 eV, but rises to 71 μm² per μm³ by 5 eV. The sphere's plasmon needs ε₁ near −3.5 and a small ε₂.", "From 0.80 eV to 1.34 eV, ε₁ is negative for one polarisation and positive for another, and that is the widest of several such stretches. But to count as hyperbolic it has to be larger in size than ε₂ in both, and no such range is 0.05 eV wide. Within that stretch it comes nearest at 0.86 eV, where ε is −6.2 + 35i along a, 6.6 + 20i along b and −9.0 + 25i along c."]}, "run_times": {"this_property": ["r²SCAN single point with independent-particle optics (8 atoms, 432 k-points, 216-point k-mesh for the optics, 95 bands, k·p interpolation between the k-points): 80 s on 4 vCPUs (AMD EPYC)."]}}